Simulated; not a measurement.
{"formula": "RbAlBP2O8(OH)", "space_group": "P2_1/c", "property": "Bader charges", "method": {"name": "r²SCAN, with Bader's analysis of the density", "program": "our DFT code", "known_error": "In our tests on over 100 crystals, our DFT code's and VASP's mean charges of an element differed by 0.01 e in the median, and by about 0.3 e at most, in perchlorates, where our DFT code's match a calculation with all the electrons."}, "notes": ["Sites are numbered by element in the order of the structure's list, and are given only where an element's atoms differ by 0.05 e or more.", "A Bader charge is not an oxidation state: in a salt it's usually smaller, and in an alloy it also counts how the atoms share the space.", "Our own script averages the atoms' charges, and gives any maximum of the density on a bond between two like atoms of a non-metal or metalloid to those atoms.", "The remaining notes are on the crystal's structure and ground state.", "The gap in r²SCAN is typically 20 to 30% too narrow, by our tests."], "structure": {"cell": {"a": 9.281, "b": 8.411, "c": 9.417, "beta": 103.74}, "sites": [["Rb", "4e", 0.19, 0.1078, 0.0608], ["Al", "4e", 0.2016, 0.6532, 0.9322], ["H", "4e", 0.3907, 0.0639, 0.5004], ["B", "4e", 0.3351, 0.0514, 0.7001], ["P", "4e", 0.0704, 0.565, 0.2056], ["P", "4e", 0.414, 0.7639, 0.2231], ["O", "4e", 0.0789, 0.5132, 0.8049], ["O", "4e", 0.0809, 0.6541, 0.0677], ["O", "4e", 0.1029, 0.6698, 0.3416], ["O", "4e", 0.1909, 0.0717, 0.7339], ["O", "4e", 0.3061, 0.0369, 0.5382], ["O", "4e", 0.3432, 0.6304, 0.8179], ["O", "4e", 0.3422, 0.719, 0.5622], ["O", "4e", 0.4176, 0.1961, 0.7491], ["O", "4e", 0.4162, 0.5872, 0.2727]], "relaxed_in": "r²SCAN", "starting_structure": "a measured one from the Crystallography Open Database"}, "values": {"mean_charges_e": {"Rb": 0.91, "Al": 2.62, "H": 0.6, "B": 2.45, "P": 3.91, "O": -1.6}, "charges_of_unlike_sites_e": {"O1": -1.62, "O2": -1.62, "O3": -1.63, "O4": -1.62, "O5": -1.44, "O6": -1.62, "O7": -1.62, "O8": -1.62, "O9": -1.62}, "mean_basin_volumes_Å3": {"Rb": 26.5, "Al": 3.2, "H": 3.0, "B": 1.1, "P": 2.7, "O": 15.2}}, "ground_state": {"method": "r²SCAN", "program": "our DFT code", "energy_above_hull_meV_per_atom": 0, "magnetic_order": "none"}, "run_times": {"this_property": ["Our DFT code, r²SCAN single point with Bader charges (60 atoms, 60 k-points): 49 s on 16 vCPUs (AMD EPYC)."]}}